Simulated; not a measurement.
{"material": "Ti(0001) on Si₃N₄(0001) (α-silicon nitride structure)", "family": "metal films on ceramics with which they would react", "design": {"metal": "Ti(0001)", "substrate": "alpha-Si3N4(0001)"}, "interface": "Ti(0001) on Si₃N₄(0001) (α-silicon nitride structure)", "metal_structure": "hcp", "model": "A clean film on a clean face, at 0 K. It is strained to a common cell with at least six of its atoms to a layer, and never to a smaller one or a multiple of that, even where the two lattices match, so it usually meets the face at many different sites. The work of adhesion is the work to part them, or twice the metal's surface energy if that is less. The contact angle follows from it by the Young–Dupré equation.", "method": "r²SCAN+rVV10 with PAW at 450 eV, in the DFT code. The learned potential PET-MAD searched for the face's reconstruction and the film's placing, and DFT relaxed the lowest that it found, with the ceramic's lower half held and the film's outer layers rigid. There is no dipole correction. Each material's crystal and surface energy, and an insulator's band edges, were calculated once beforehand, and aren't among this design's timed runs.", "check_against_measurements": {"summary": "This method failed its check. On 45 pairs that would react, changes in the work of adhesion were 1.3 J/m² from those of liquid drops, mostly read at second hand, where 0.45 was allowed and predicting none gives 0.94. Under half of the large changes had the right sign. The drops' works were divided by 0.78, for temperature. A real drop lies on the products of its reaction, while this film lies on the unreacted crystal. The angle was not scored, and the height and any barrier are unchecked.", "properties": {}}, "work_of_adhesion_J_per_m2": 3.88, "work_to_part_J_per_m2": 3.88, "work_to_part_before_sides_relax_J_per_m2": 5.53, "work_to_part_by_PET_MAD_J_per_m2": 3.53, "given_back_as_sides_relax_J_per_m2": {"film": 0.13, "ceramic": 1.52}, "contact_angle_degrees": 52, "metal_surface_energy_J_per_m2": 2.4, "ceramic_surface_energy_mean_of_both_faces_J_per_m2": 2.71, "first_layer_above_highest_ceramic_atom_angstrom": 1.62, "first_layer_to_nearest_ceramic_atom": {"Ti–N": {"least_angstrom": 2.2, "mean_angstrom": 2.26, "film_atoms": 7, "film_atoms_near_the_least": 7, "near_means_within_angstrom": 0.35}, "Ti–Si": {"least_angstrom": 2.63, "mean_angstrom": 2.72, "film_atoms": 7, "film_atoms_near_the_least": 6, "near_means_within_angstrom": 0.35}}, "in_the_top_angstrom_of_a_cell_of_the_bare_face": "4 N and 3 Si", "area_angstrom2": 51.9, "film_principal_strains": [-0.0006, -0.0006], "angle_as_laid_between_film_shortest_in_plane_bond_and_face_shortest_repeat_degrees": 19.1, "k_mesh": [4, 4, 1], "electron_barrier_with_HSE06_edges_eV": 2.82, "ceramic_HSE06_gap_on_its_mesh_eV": 6.14, "barrier_range_over_the_middle_atoms_eV": 0.39, "barrier_definition": "The bulk's HSE06 conduction edge, lined up on the electrostatic potential at the slab's middle atoms, less the slab's r²SCAN+rVV10 Fermi level. The range is the span of those atoms' line-ups. That span is between single sites of a thin, relaxed slab, and isn't the mean's error. In 173 test designs the innermost atoms alone moved the mean by at most about 0.25 eV.", "bulk_HSE06_and_r2SCAN_edges_seconds_on_16_CPUs": 224, "crystals": ["Si₃N₄ is indexed in P31c, with a = 7.742 Å, c = 5.614 Å, as DFT relaxed it. It started from the Materials Project's entry mp-2245, which PET-MAD relaxed first."], "structure_relaxed_by_PET_MAD": {"cell_angstrom": [[-3.871, 6.705, 0.0], [-7.742, 0.0, 0.0], [0.0, 0.0, 29.954]], "elements": ["N", "N", "N", "Si", "Si", "Si", "N", "N", "Si", "Si", "Si", "N", "N", "N", "N", "N", "N", "Si", "Si", "Si", "N", "N", "Si", "Si", "Si", "N", "N", "N", "N", "N", "N", "Si", "Si", "Si", "N", "N", "Si", "Si", "Si", "N", "N", "N", "N", "N", "N", "Si", "Si", "Si", "N", "N", "Si", "Si", "Si", "N", "N", "N", "Ti", "Ti", "Ti", "Ti", "Ti", "Ti", "Ti", "Ti", "Ti", "Ti", "Ti", "Ti", "Ti", "Ti", "Ti", "Ti", "Ti", "Ti", "Ti", "Ti", "Ti", "Ti", "Ti", "Ti", "Ti", "Ti", "Ti", "Ti"], "positions_angstrom": [[-5.569, 2.568, 6.002], [-2.764, 0.285, 5.84], [-2.72, 3.748, 5.825], [-1.308, 0.948, 6.092], [-4.232, 3.606, 6.315], [-6.131, 0.968, 6.135], [-7.563, 0.58, 5.5], [-7.802, 4.51, 6.773], [-9.345, 3.77, 7.065], [-7.491, 6.225, 7.026], [-6.5, 3.534, 7.199], [-5.12, 4.563, 7.389], [-8.894, 2.123, 7.353], [-5.298, 0.027, 7.271], [-6.613, 2.628, 8.675], [-9.908, 4.387, 8.635], [-6.737, 6.373, 8.647], [-8.056, 1.694, 8.775], [-9.969, 6.11, 8.722], [-5.188, 5.599, 8.76], [-11.6, 6.704, 8.706], [-3.873, 2.236, 9.574], [-3.649, 0.549, 9.915], [-2.522, 3.27, 9.915], [-5.442, 2.886, 9.915], [-1.242, 2.114, 10.137], [-5.29, 0.019, 10.137], [-5.081, 4.572, 10.137], [-6.036, 2.312, 11.449], [-2.858, 0.326, 11.452], [-2.719, 4.071, 11.45], [-1.321, 1.12, 11.566], [-4.18, 5.002, 11.563], [-6.117, 0.582, 11.56], [-0.003, -0.0, 11.615], [-7.74, 4.472, 12.401], [-9.306, 3.796, 12.702], [-7.547, 6.166, 12.699], [-6.374, 3.453, 12.699], [-5.091, 4.6, 12.975], [-8.953, 2.11, 12.975], [-9.184, 6.699, 12.972], [-6.551, 2.582, 14.194], [-9.97, 4.381, 14.198], [-6.704, 6.454, 14.192], [-8.048, 1.726, 14.407], [-9.963, 6.106, 14.41], [-5.218, 5.579, 14.406], [-3.872, 6.703, 14.628], [-3.871, 2.244, 15.623], [-3.594, 0.422, 15.592], [-2.422, 3.389, 15.601], [-5.587, 2.91, 15.593], [-1.096, 2.231, 15.856], [-5.251, -0.166, 15.852], [-5.273, 4.642, 15.854], [-9.342, 5.047, 17.484], [-11.635, 6.709, 17.001], [-14.222, 5.568, 17.476], [-13.962, 8.332, 17.539], [-16.789, 7.923, 17.532], [-15.73, 10.571, 17.527], [-11.326, 9.531, 17.458], [-15.969, 6.152, 19.728], [-10.677, 7.972, 19.7], [-13.229, 6.939, 19.743], [-12.849, 9.964, 19.727], [-15.508, 8.959, 19.861], [-11.049, 5.246, 19.713], [-17.71, 10.744, 19.724], [-9.427, 4.805, 22.141], [-11.639, 6.721, 22.141], [-14.404, 5.763, 22.141], [-13.851, 8.636, 22.141], [-16.616, 7.679, 22.141], [-16.063, 10.552, 22.141], [-11.086, 9.594, 22.141], [-16.063, 6.082, 24.454], [-10.533, 7.998, 24.454], [-13.298, 7.04, 24.454], [-12.745, 9.914, 24.454], [-15.51, 8.956, 24.454], [-11.086, 5.124, 24.454], [-17.722, 10.871, 24.454]]}, "structure_relaxed_by_DFT": {"cell_angstrom": [[-3.871, 6.705, 0.0], [-7.742, 0.0, 0.0], [0.0, 0.0, 29.954]], "elements": ["N", "N", "N", "Si", "Si", "Si", "N", "N", "Si", "Si", "Si", "N", "N", "N", "N", "N", "N", "Si", "Si", "Si", "N", "N", "Si", "Si", "Si", "N", "N", "N", "N", "N", "N", "Si", "Si", "Si", "N", "N", "Si", "Si", "Si", "N", "N", "N", "N", "N", "N", "Si", "Si", "Si", "N", "N", "Si", "Si", "Si", "N", "N", "N", "Ti", "Ti", "Ti", "Ti", "Ti", "Ti", "Ti", "Ti", "Ti", "Ti", "Ti", "Ti", "Ti", "Ti", "Ti", "Ti", "Ti", "Ti", "Ti", "Ti", "Ti", "Ti", "Ti", "Ti", "Ti", "Ti", "Ti", "Ti"], "positions_angstrom": [[-5.569, 2.568, 6.002], [-2.764, 0.285, 5.84], [-2.72, 3.748, 5.825], [-1.308, 0.948, 6.092], [-4.232, 3.606, 6.315], [-6.131, 0.968, 6.135], [-7.563, 0.58, 5.5], [-7.802, 4.51, 6.773], [-9.345, 3.77, 7.065], [-7.491, 6.225, 7.026], [-6.5, 3.534, 7.199], [-5.12, 4.563, 7.389], [-8.894, 2.123, 7.353], [-5.298, 0.027, 7.271], [-6.613, 2.628, 8.675], [-9.908, 4.387, 8.635], [-6.737, 6.373, 8.647], [-8.056, 1.694, 8.775], [-9.969, 6.11, 8.722], [-5.188, 5.599, 8.76], [-11.6, 6.704, 8.706], [-3.873, 2.236, 9.574], [-3.649, 0.549, 9.915], [-2.522, 3.27, 9.915], [-5.442, 2.886, 9.915], [-1.242, 2.114, 10.137], [-5.29, 0.019, 10.137], [-5.081, 4.572, 10.137], [-6.046, 2.314, 11.437], [-2.855, 0.319, 11.439], [-2.717, 4.078, 11.437], [-1.325, 1.124, 11.573], [-4.183, 5.0, 11.569], [-6.115, 0.583, 11.566], [-0.004, 0.001, 11.605], [-7.743, 4.473, 12.407], [-9.312, 3.801, 12.703], [-7.543, 6.168, 12.701], [-6.377, 3.449, 12.702], [-5.094, 4.598, 12.972], [-8.958, 2.116, 12.971], [-9.18, 6.702, 12.968], [-6.545, 2.556, 14.168], [-10.004, 4.392, 14.169], [-6.683, 6.477, 14.165], [-8.052, 1.735, 14.421], [-9.96, 6.107, 14.421], [-5.222, 5.577, 14.419], [-3.873, 6.707, 14.643], [-3.876, 2.246, 15.56], [-3.563, 0.446, 15.575], [-2.466, 3.411, 15.584], [-5.594, 2.875, 15.582], [-1.093, 2.303, 15.84], [-5.198, -0.208, 15.838], [-5.337, 4.62, 15.841], [-9.351, 5.013, 17.511], [-11.637, 6.715, 17.089], [-14.253, 5.585, 17.497], [-13.931, 8.357, 17.55], [-16.789, 7.88, 17.546], [-15.771, 10.602, 17.55], [-11.292, 9.538, 17.5], [-15.91, 6.122, 19.709], [-10.684, 7.962, 19.7], [-13.181, 6.884, 19.692], [-12.84, 9.996, 19.707], [-15.502, 8.946, 19.814], [-11.008, 5.262, 19.714], [-17.744, 10.717, 19.708], [-9.416, 4.796, 22.117], [-11.628, 6.712, 22.117], [-14.393, 5.754, 22.117], [-13.84, 8.627, 22.117], [-16.605, 7.669, 22.117], [-16.052, 10.543, 22.117], [-11.075, 9.585, 22.117], [-16.052, 6.073, 24.43], [-10.522, 7.989, 24.43], [-13.287, 7.031, 24.43], [-12.734, 9.904, 24.43], [-15.499, 8.946, 24.43], [-11.075, 5.115, 24.43], [-17.711, 10.862, 24.43]]}, "notes_on_the_results": {"warnings": ["The ceramic's top, from which the height is taken, is at its highest N, and 0.27 Å above the bare face's. Of the atoms in its outer 1 Å, 4 of 5 N have risen by 0.27 to 1.55 Å and 3 of 3 Si have risen by 0.58 to 0.59 Å. The rest have kept their heights within 0.1 Å.", "Relaxed from where they part, the two sides would give 4.33 J/m². The work to part is less, since a side lies lower when it's relaxed as it was first made.", "In every placing that PET-MAD tried, some atom left its layer, so this interface is not abrupt.", "By PET-MAD's energies of known phases, these two would react, by 0.83 eV an atom. This is their contact before any new phase has grown."]}, "run_times": ["search of a film's placings with PET-MAD (84 atoms): 56 s on 16 vCPUs (AMD EPYC).", "r²SCAN+rVV10 relaxation of a slab, 5 runs (28 to 84 atoms): 44 to 543 s each on 16 vCPUs (AMD EPYC, Intel Xeon).", "r²SCAN+rVV10 levels of a slab (84 atoms): 36 s on 16 vCPUs (AMD EPYC)."]}